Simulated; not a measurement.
{"subject": "Diffusion of one Sb adatom at a close-packed step of Fe(110)", "series": ["Adatoms at a close-packed step of Fe(110), in which the adatom changes", "Sb adatoms at a close-packed step of metals' bcc (110) faces, in which the substrate's metal changes"], "substrate": "The cell has Fe₈₀ and one adatom, in 9.91 × 10.70 Å at 90°, and is 24.0 Å high. It was cut from the bcc crystal (a = 2.861 Å in RPBE), with close-packed rows along x, and its lowest 40 atoms are held. The slab is the vicinal (5 4 1) face, whose straight steps have no kinks and lie only four or five rows apart. In RPBE the slab's moments of over 0.3 μB are all parallel. The clean slab was relaxed in each semilocal method, also from one random shake, which found nothing lower by over 0.02 eV. No other reconstruction was tried, whatever the real face does.", "method": {"RPBE": "Plane-wave PAW in the DFT code, with a cutoff of 420 eV (the middle of a smooth one), 3 × 3 k-points centred on Γ, Gaussian smearing of 0.15 eV extrapolated to zero, and a dipole correction. Spin is collinear, with a free moment. Each site and saddle is converged to 0.03 eV/Å on DFT's own forces, and each saddle's DFT curvature along its path is negative or nearly zero, unless a doubt says otherwise. Forces had an SCF tolerance of 1e-6 eV an atom, which is looser than the default. Each energy had the default, and the program's search for lower electronic states. In a magnetic slab that search keeps the order of the slab's moments.", "r²SCAN+rVV10": "Converged in the same way at its own lattice constant (-0.2%), with a cutoff of 510 eV. RPBE's points didn't give its barriers, so it had a search of its own, from those paths.", "search": "The learned potential PET-OMat-S v1.0.0, corrected to this case's 36 RPBE points, proposed the structures. From 20 unlike places it found 4 sites and traced 5 paths between sites, and 2 exchanges with one surface atom, of which DFT followed the lowest if it came within about 0.6 eV of the hops. Every energy here is DFT's, but which sites a saddle joins, and the stability of each point in other directions, rest on that corrected potential.", "left_out": "The energies have no zero-point or thermal part, and no spin–orbit coupling. The cell is neutral, and the surface has no defects but those named."}, "known_errors": ["Against 5 measured barriers along steps, r²SCAN+rVV10's median error is 35% (0.27 eV), and against 10 measured Ehrlich–Schwoebel barriers it is 0.15 eV (120% of their mean size), with 0.68 eV the worst. PBEsol's are 39% and 136%, and RPBE's 30% and 98%. Always guessing the median measured value would err by 18% and 0.05 eV (44%), so both miss our marks. It was noticed afterwards that one measured descent probably counts from a trap at the step's brink. Counted so, r²SCAN+rVV10's median error falls to 0.10 eV (85%), which still misses. Real steps have kinks, at which descent can be easier. On flat faces, mostly of metals, r²SCAN+rVV10's barriers have a median error of 26% against 87 measurements, which misses our mark of 20%.", "Against 26 measured adsorption energies of metal atoms, nearly all on metals, r²SCAN+rVV10's median error is 26% (0.53 eV; always guessing the measured median gives 15%), and it binds too strongly in 21. That misses our mark of 10%.", "A harder search from other starts, begun on another potential, was made for 7 random cases of this sort (1 slower one had not ended, and may do worse). It changed none of 27 barriers by over 0.03 eV, and 1 more had a value in only one of the searches. Rearranged structures are only met by chance, and it met one over 0.1 eV below the usual search's lowest in none of those cases.", "In 4 random cases at steps, one more layer with a finer k-mesh and more vacuum changed barriers by a mean of 0.02 eV (4% of their mean size) and at most 0.05 eV, and adsorption energies by a mean of 0.01 eV (1% or less of their mean size) and at most 0.01 eV. It changed one case's Ehrlich–Schwoebel barriers by more, from +0.09 to -0.06 eV by a hop, and from -0.07 to -0.16 by exchange. Wider terraces weren't tried. "], "meanings": "An adsorption energy is from the clean slab and the free atom, and is negative where the atom binds. The terrace's hop runs along the step, between the first and second rows behind the edge's own. A barrier for descending counts from the lowest site at the brink, or from the terrace's if the brink has none. An Ehrlich–Schwoebel barrier is the descent's saddle less that of the terrace's hop. In an exchange the adatom takes the place of an atom of the edge, and pushes it out to the step's foot. Exchange on the terrace and along the foot isn't covered, though on some (100) faces it is the terrace's easier move.", "energies_eV": {"barrier for hopping on the terrace": {"RPBE": 0.233, "r²SCAN+rVV10": 0.272}, "barrier for hopping along the step's foot": {"RPBE": 0.269, "r²SCAN+rVV10": 0.323}, "barrier for descending by a hop": {"RPBE": 0.75, "r²SCAN+rVV10": 0.932}, "Ehrlich–Schwoebel barrier, by a hop": {"RPBE": 0.639, "r²SCAN+rVV10": 0.855}, "barrier for descending by exchange": {"RPBE": 0.296, "r²SCAN+rVV10": 0.275}, "Ehrlich–Schwoebel barrier, by exchange": {"RPBE": 0.185, "r²SCAN+rVV10": 0.198}, "energy at the step's foot, from the terrace": {"RPBE": -0.468, "r²SCAN+rVV10": -0.518}, "adsorption energy at the step's foot": {"RPBE": -4.192, "r²SCAN+rVV10": -4.894}}, "rates_per_second": {"about": "At 25, 100, 250 and 400 °C, for crossing one copy of that saddle from the site that its barrier counts from, by transition-state theory with no tunnelling or recrossing. Every method takes RPBE's prefactors, which treat the adatom alone, on a held slab, as a quantum harmonic oscillator. The prefactors haven't been checked against measurements, and an error of 0.1 eV in a barrier changes a rate 49-fold at 25 °C and 5.6-fold at 400 °C.", "hopping on the terrace": {"prefactor": "1.6e12, 1.6e12, 1.6e12, 1.6e12 (from vibrations of 1.5, 2.5 and 4.5 THz at the site, and 2.3 and 4.6 THz across the saddle)", "RPBE": "1.9e8, 1.2e9, 9.3e9, 2.9e10", "r²SCAN+rVV10": "4.1e7, 3.5e8, 3.9e9, 1.5e10"}, "hopping along the step's foot": {"prefactor": "1.8e12, 1.8e12, 1.8e12, 1.8e12 (from vibrations of 1.8, 3.3 and 3.8 THz at the site, and 3.2 and 3.9 THz across the saddle)", "RPBE": "5.1e7, 4.2e8, 4.6e9, 1.7e10", "r²SCAN+rVV10": "6.2e6, 7.8e7, 1.4e9, 6.8e9"}, "descending by a hop": {"prefactor": "1.7e12, 1.7e12, 1.7e12, 1.7e12 (from vibrations of 1.5, 2.5 and 4.5 THz at the site, and 2.1 and 4.7 THz across the saddle)", "RPBE": "3.7e-1, 1.3e2, 1.0e5, 4.2e6", "r²SCAN+rVV10": "3.1e-4, 4.5e-1, 1.8e3, 1.8e5"}, "descending by exchange": {"prefactor": "1.6e12, 1.6e12, 1.6e12, 1.6e12 (assumed to be that for hopping on the terrace, so these rates may be tenfold off or more)", "RPBE": "1.6e7, 1.6e8, 2.3e9, 9.9e9", "r²SCAN+rVV10": "3.7e7, 3.1e8, 3.6e9, 1.4e10"}}, "sites_and_saddles_in_RPBE": {"terrace site": {"nearest_neighbours_A": "1 Fe at 2.55, 1 Fe at 2.56, 1 Fe at 2.80, 1 Fe at 2.82", "distance_beyond_the_edge's_row_A": -3.52, "height_over_the_edge's_row_A": 2.07, "most_displaced_atom_of_the_slab": "Fe, by 0.11 Å", "adatom's_Bader_charge_e": -0.15, "adatom's_Hirshfeld_moment_muB_along_the_top_layer's": -0.19, "change_in_the_work_function_eV": 0.0, "atoms_around_the_adatom_A": "Sb 0.00 0.00 0.00; Fe 0.88 0.81 -2.25; Fe -0.86 -1.64 -1.76; Fe -1.63 0.73 -2.15; Fe 1.64 -1.53 -1.71; Fe 0.00 3.08 -2.56; Fe 3.31 0.75 -2.18; Fe -0.01 -0.76 -3.96; Fe -3.30 -1.57 -1.74; Fe 0.11 -3.88 -1.38"}, "saddle on the terrace": {"energy_over_the_terrace_site_eV": 0.233, "nearest_neighbours_A": "2 Fe at 2.52", "distance_beyond_the_edge's_row_A": -3.5, "height_over_the_edge's_row_A": 2.11, "most_displaced_atom_of_the_slab": "Fe, by 0.13 Å", "adatom's_Bader_charge_e": -0.14, "adatom's_Hirshfeld_moment_muB_along_the_top_layer's": -0.19, "change_in_the_work_function_eV": -0.01, "adatom's_rough_share_of_the_motion_along_the_path": 0.95, "atoms_around_the_adatom_A": "Sb 0.00 0.00 0.00; Fe -0.45 0.82 -2.34; Fe 0.45 -1.67 -1.84; Fe 2.00 0.75 -2.14; Fe -2.01 -1.53 -1.70; Fe -2.90 0.76 -2.22; Fe 2.90 -1.57 -1.77"}, "site at the brink": {"energy_over_the_terrace_site_eV": 0.122, "nearest_neighbours_A": "1 Fe at 2.54, 1 Fe at 2.59, 1 Fe at 2.78, 1 Fe at 2.83", "distance_beyond_the_edge's_row_A": -1.14, "height_over_the_edge's_row_A": 2.06, "most_displaced_atom_of_the_slab": "Fe, by 0.16 Å", "adatom's_Bader_charge_e": -0.19, "adatom's_Hirshfeld_moment_muB_along_the_top_layer's": -0.15, "change_in_the_work_function_eV": 0.13, "atoms_around_the_adatom_A": "Sb 0.00 0.00 0.00; Fe 0.86 0.86 -2.24; Fe -0.80 -1.67 -1.81; Fe -1.64 0.74 -2.12; Fe 1.67 -1.42 -1.79; Fe -3.25 -1.51 -1.81; Fe 3.30 0.79 -2.17; Fe -0.04 -0.74 -3.97; Fe -0.04 3.10 -2.62"}, "saddle of the descent by a hop": {"energy_over_the_terrace_site_eV": 0.872, "nearest_neighbours_A": "1 Fe at 2.47, 1 Fe at 2.51", "distance_beyond_the_edge's_row_A": 1.03, "height_over_the_edge's_row_A": 1.82, "most_displaced_atom_of_the_slab": "Fe, by 0.09 Å", "adatom's_Bader_charge_e": -0.09, "adatom's_Hirshfeld_moment_muB_along_the_top_layer's": -0.39, "change_in_the_work_function_eV": 0.17, "adatom's_rough_share_of_the_motion_along_the_path": 0.97, "atoms_around_the_adatom_A": "Sb 0.00 0.00 0.00; Fe -1.17 0.71 -2.06; Fe 1.34 0.69 -2.01; Fe 0.33 -0.86 -3.65; Fe 0.42 2.96 -2.34; Fe -3.60 0.66 -1.95"}, "saddle of the descent by exchange": {"energy_over_the_terrace_site_eV": 0.418, "nearest_neighbours_A": "1 Fe at 2.62, 1 Fe at 2.63, 1 Fe at 2.65, 1 Fe at 2.86", "distance_beyond_the_edge's_row_A": -0.85, "height_over_the_edge's_row_A": 1.83, "most_displaced_atom_of_the_slab": "Fe, by 0.94 Å, with its neighbours 1 Fe at 2.29, 1 Fe at 2.42, 1 Fe at 2.56, 1 Fe at 2.58, 1 Sb at 2.62 Å", "adatom's_Bader_charge_e": -0.26, "adatom's_Hirshfeld_moment_muB_along_the_top_layer's": -0.14, "change_in_the_work_function_eV": 0.09, "adatom's_rough_share_of_the_motion_along_the_path": 0.2, "atoms_around_the_adatom_A": "Sb 0.00 0.00 0.00; Fe -0.30 -2.11 -1.52; Fe 1.23 1.16 -2.01; Fe -1.29 1.11 -2.03; Fe 2.08 -1.12 -1.61; Fe -2.65 -1.11 -1.60; Fe 0.34 -0.43 -3.74"}, "site at the step's foot": {"energy_over_the_terrace_site_eV": -0.468, "nearest_neighbours_A": "1 Fe at 2.61, 1 Fe at 2.65, 1 Fe at 2.66, 1 Fe at 2.85, 1 Fe at 2.92, 1 Fe at 2.95", "distance_beyond_the_edge's_row_A": 2.42, "height_over_the_edge's_row_A": 0.2, "most_displaced_atom_of_the_slab": "Fe, by 0.13 Å", "adatom's_Bader_charge_e": -0.22, "adatom's_Hirshfeld_moment_muB_along_the_top_layer's": -0.07, "change_in_the_work_function_eV": 0.05, "atoms_around_the_adatom_A": "Sb 0.00 0.00 0.00; Fe -0.87 -1.54 -1.92; Fe -0.75 2.46 -0.64; Fe 0.81 0.82 -2.40; Fe 1.62 -1.45 -1.84; Fe 1.72 2.27 -0.65; Fe -1.71 0.80 -2.27; Fe -3.20 2.34 -0.64; Fe 0.00 -3.79 -1.47; Fe -3.32 -1.47 -1.87; Fe 3.26 0.81 -2.36; Fe -0.02 -0.71 -4.13"}, "saddle along the step's foot": {"energy_over_the_terrace_site_eV": -0.198, "nearest_neighbours_A": "1 Fe at 2.57, 1 Fe at 2.63, 1 Fe at 2.64, 1 Fe at 3.04", "distance_beyond_the_edge's_row_A": 2.44, "height_over_the_edge's_row_A": 0.27, "most_displaced_atom_of_the_slab": "Fe, by 0.11 Å", "adatom's_Bader_charge_e": -0.18, "adatom's_Hirshfeld_moment_muB_along_the_top_layer's": -0.07, "change_in_the_work_function_eV": 0.04, "adatom's_rough_share_of_the_motion_along_the_path": 0.94, "atoms_around_the_adatom_A": "Sb 0.00 0.00 0.00; Fe 0.45 -1.52 -2.02; Fe 0.58 2.45 -0.74; Fe -0.44 0.84 -2.47; Fe -1.87 2.29 -0.69; Fe -2.00 -1.45 -1.89; Fe 2.04 0.81 -2.35; Fe 2.92 -1.48 -1.92; Fe -2.90 0.82 -2.41; Fe 3.04 2.36 -0.68"}}, "clean_surface": {"work_function_eV": {"RPBE": 4.31, "r²SCAN+rVV10": 4.61}, "largest_Hirshfeld_moment_of_an_atom_muB": {"RPBE": 3.01, "r²SCAN+rVV10": 3.13}}, "free_atom": {"moment_muB": {"RPBE": 3.0, "r²SCAN+rVV10": 3.0}}, "run_times": ["r²SCAN+rVV10 relaxation of a bulk metal in the DFT code (1 atoms): 10 s on 8 vCPUs (AMD EPYC).", "r²SCAN+rVV10 relaxation of a clean slab (80 atoms): 50 s on one H100.", "RPBE relaxation of a bulk metal in the DFT code (1 atoms): 7 s on 8 vCPUs (AMD EPYC).", "RPBE relaxation of a clean slab, 2 runs (80 atoms): 13 to 34 s each on one H100.", "search for sites and paths on the learned potential PET-OMat-S v1.0.0 (81 atoms): 153 s on 8 vCPUs (Intel Xeon).", "RPBE single points that steer the search in the DFT code, 6 runs (81 atoms): 13 to 19 s each on one H100.", "search for sites and paths on the learned potential PET-OMat-S v1.0.0, corrected to the DFT points so far, 6 runs (81 atoms): 125 to 304 s each on 8 vCPUs (AMD EPYC, Intel Xeon).", "RPBE points that settle a minimum, and its search for lower states, in the DFT code, 3 runs (81 atoms): 29 to 33 s each on one H100.", "RPBE points that settle a saddle, and its search for lower states, in the DFT code, 5 runs (81 atoms): 38 to 84 s each on one H100.", "RPBE single point of a clean slab, with the search for lower states, in the DFT code (80 atoms): 22 s on one H100.", "RPBE states of a free atom in the DFT code (1 atoms): 14 s on 8 vCPUs (AMD EPYC).", "RPBE single points for the adatom's vibrations in the DFT code, 6 runs (81 atoms): 28 to 41 s each on one H100.", "r²SCAN+rVV10 single point of a clean slab, with the search for lower states, in the DFT code (80 atoms): 30 s on one H100.", "r²SCAN+rVV10 states of a free atom in the DFT code (1 atoms): 122 s on 8 vCPUs (AMD EPYC).", "r²SCAN+rVV10 points that settle a minimum, and its search for lower states, in the DFT code, 3 runs (81 atoms): 43 to 51 s each on one H100.", "r²SCAN+rVV10 points that settle a saddle, and its search for lower states, in the DFT code, 7 runs (81 atoms): 51 to 183 s each on one H100.", "r²SCAN+rVV10 single points that steer the search in the DFT code (81 atoms): 12 s on one H100."]}